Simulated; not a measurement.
{"fragment": "Ti(CH2)Cl3", "formula": "TiCH2Cl3", "face": "TiN(100)", "about": "Part of a network of reactions for the thermal atomic layer deposition of TiN on itself. The slab was cut from the crystal at rev-vdW-DF2's lattice (a = 4.230 Å), and is 6.4 Å thick, with its lowest 50% of atoms held and N and Ti outermost. In rev-vdW-DF2 it had the lowest surface energy of 6 endings with the film's own formula, of 6 low-index faces that aren't polar, each in its smallest cell. In rev-vdW-DF2's tests of this slab with Cl, CO and an adatom, a finer k-mesh than the energies' moved an energy of adsorption by up to 0.03 eV (1.4%), a wider cell (where the site was the same) by 0.010 eV (0.5%), and more held layers by 0.12 eV (6.2%), where the percentages are of those energies' mean size. Its low work function can bring the program's warning of density in the vacuum, but 7.5 Å more vacuum moved the energies of NH₃, NH₂ and Br by under 0.001 eV (0.1% of their binding). Vibrations are taken on a rigid slab, so by the reduced mass the stretch of a bond to one of its N, other than H's, can be a quarter or more too low.", "method": "Plane-wave PAW DFT. rev-vdW-DF2 made the structures and vibrations, from starts that learned potentials proposed, and r²SCAN+rVV10, optB88-vdW and RPBE are single points on those structures. optB88-vdW is close kin to rev-vdW-DF2, so their agreement shows little, and RPBE has no dispersion, so it binds large fragments too weakly. A star marks what is adsorbed. Each fragment is alone in its cell on a clean face, where a film that grows is crowded and rough. Energies are electronic, with no zero-point energy unless they say so. The slab is Ti48N48, with its lowest 48 atoms held, in a cell of 1.07 nm² by 22.5 Å, with a dipole correction. Its k-mesh is 2×2 shifted for structures and 3×3 for energies, which are extrapolated from a Gaussian smearing of 0.2 eV. Each energy had a search for lower electronic states. rev-vdW-DF2's also tested for a magnet, and the other methods have spin only where it found one. Free molecules and solids were relaxed in rev-vdW-DF2 too, in cells and meshes of their own, and each method has one cutoff for them and the slab. Atoms count as bonded within 1.22 times the sum of their covalent radii plus 0.1 Å, and hollows of different stacking aren't told apart. Wavenumbers are with the slab held still, so by the reduced mass the stretch of a bond to one of its atoms is too low, by up to about half where that atom is much the lighter.", "search": "The learned potential PET-MAD relaxed 112 starts, which were made by docking it at random sites. It then tried 96 changes to the lowest. Another learned potential relaxed 144 more starts. DFT relaxed 2 of the proposed structures.", "known_errors": ["Against 9 binding energies of H, O and small molecules on Ru, Rh and Ir, derived from measurements, the mean absolute error was 0.33 eV (29% of the mean size) in rev-vdW-DF2, 0.49 (43%) in r²SCAN+rVV10, 0.33 (29%) in optB88-vdW and 0.29 (25%) in RPBE. In rev-vdW-DF2, all of them were too strong. RPBE's error is mostly that of NH₃ and two alkanes, which it binds too weakly or not at all. In rev-vdW-DF2, 7 differences between them of over 0.2 eV (0.61 on average) were 25% off, and 100% had the right sign. So rev-vdW-DF2 missed our pass mark (0.2 eV and 25%, with differences under 50% off and 85% right in sign). Trends between faces are barely tested. No measured case had a halogen, a precursor or a large ligand, or was on Mo or a compound.", "In all 26 whole reactions that were checked against tabulated enthalpies (of metal halides, carbonyls and RuO₄), all four methods put the way from the gaseous precursor to the film too far uphill, by a mean 1.6 to 1.9 eV a molecule (47% to 57% of the mean size). Their spread doesn't show this error, and how it's shared among the steps is unknown.", "A random 75 early fragments were searched again, about three times as hard and from another seed. In rev-vdW-DF2 that found a state over 0.1 eV lower (3% of a mean formation energy) in 6 of them, by at most 0.8 eV. The larger ones among them had had about 50 to 65 starts on PET-MAD, where later ones have 112."], "first_starts_that_became_something_else_on_PET-MAD": {"Ti(CH2)Cl2* + Cl*": 4}, "formation_energy_eV": {"reaction": "Ti(solid) + CH4(g) + 3 HCl(g) → Ti(CH2)Cl3* + 2.5 H2(g)", "rev-vdW-DF2": -5.58, "r²SCAN+rVV10": -6.3, "optB88-vdW": -6.0, "RPBE": -3.77, "range": "2.53 eV, 47% of their mean size (0.72 eV without RPBE)", "signs": "agree"}, "in_rev-vdW-DF2": {"bonded": "Ti to 1 N and 4 Ti; C to 1 Ti; Cl to 1 Ti (×3)", "bonds_to_the_slab_Å": {"Ti1–N(s)": [1.97], "Ti1–Ti(s)": [2.92, 3.02, 3.02, 3.07], "C2–Ti(s)": [2.22], "Cl5–Ti(s)": [2.51], "Cl6–Ti(s)": [2.5], "Cl7–Ti(s)": [2.52]}, "own_bonds_Å": {"Ti1–C2": 2.02, "C2–H3": 1.1, "C2–H4": 1.1, "Ti1–Cl5": 2.39, "Ti1–Cl6": 2.39, "Ti1–Cl7": 2.48}, "bader_charge_e": -1.03, "bader_charges_e": {"Ti1": 1.75, "C2": -0.8, "H3": 0.0, "H4": 0.0, "Cl5": -0.65, "Cl6": -0.65, "Cl7": -0.68}, "work_function_eV": {"clean": 3.17, "with_it": 4.47}, "d_band_centre_of_the_bonded_atoms_when_clean_eV": 0.79, "largest_move_of_a_slab_atom_Å": 0.21, "wavenumbers_cm-1": "83 98 100 146 164 170 188 191 234 246 253 309 328 384 469 486 558 630 1257 2932 3010", "poses_and_their_eV_above_it_on_the_structures_mesh": [["Ti to 1 N and 4 Ti; C to 1 Ti; Cl to 1 Ti (×3)", 0.0], ["Ti to 1 N and 4 Ti; C to 1 N and 2 Ti; Cl to 1 Ti (×3)", 1.44]], "structure_Å": "Ti1 0.00 0.00 2.05; C2 1.97 0.39 2.26; H3 2.26 1.38 2.66; H4 2.62 -0.40 2.65; Cl5 0.40 -2.31 2.48; Cl6 -0.51 2.29 2.47; Cl7 -2.39 -0.48 2.50; Ti(s) -2.23 -0.45 -0.01; Ti(s) -0.50 2.13 -0.03; Ti(s) 2.08 0.42 0.05; Ti(s) 0.36 -2.16 -0.03; N(s) -0.07 -0.01 0.09"}, "run_times": ["a search for a fragment's poses with the learned potential PET-MAD (103 atoms): 527 s on 16 vCPUs (AMD EPYC).", "relaxations with a learned potential, and not DFT (103 atoms): 19 s on one shared H100.", "rev-vdW-DF2 relaxation of a slab, 3 runs (96 to 103 atoms): 72 to 311 s each on 16 vCPUs (AMD EPYC, Intel Xeon).", "rev-vdW-DF2 single point on a slab, with a search for lower electronic states, 3 runs (96 to 103 atoms): 50 to 363 s each on 16 vCPUs (AMD EPYC, Intel Xeon).", "r²SCAN+rVV10 single point on a slab, with a search for lower electronic states, 2 runs (96 to 103 atoms): 131 to 244 s each on 16 vCPUs (AMD EPYC).", "optB88-vdW single point on a slab, with a search for lower electronic states, 2 runs (96 to 103 atoms): 105 to 111 s each on 16 vCPUs (Intel Xeon).", "RPBE single point on a slab, with a search for lower electronic states, 2 runs (96 to 103 atoms): 47 to 66 s each on 16 vCPUs (AMD EPYC, Intel Xeon).", "rev-vdW-DF2 force constants of an adsorbate by finite differences in the DFT code, 2 runs (103 atoms): 320 to 552 s each on 16 vCPUs (AMD EPYC, Intel Xeon)."]}